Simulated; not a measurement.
{"material": "amorphous Ta₅₀Ti₃₀La₂₀ oxide", "nominal_atomic_percent": {"La": 6.35, "O": 68.25, "Ta": 15.87, "Ti": 9.52}, "how_its_cells_were_made": "The learned potential PET-MAD-S 1.6 cooled 6 melts of about 99 atoms (starting temperature 3900 to 4300 K) at 86 to 95 K/ps, with its pressure corrected to DFT's, to 45% of their starting temperature, and then to 300 K in a few ps. VASP, in r²SCAN+rVV10 without spin, then relaxed each glass's atoms and volume at 0 K. Springs kept the hot anions from pairing. So fast a quench leaves more disorder than a real glass has, and the composition may really crystallise or unmix.", "cell": "Number 6 of 6. One cell's values scatter about the glass's.", "atoms_in_the_cell": {"La": 7, "O": 68, "Ta": 15, "Ti": 10}, "structure": {"method": "A learned potential's quench, last relaxed in r²SCAN+rVV10 by our DFT code.", "cubic_cell_side_angstrom": 10.976, "positions_angstrom": {"La": [[6.13, 10.6, 5.59], [3.71, 5.34, 8.52], [7.74, 7.87, 0.48], [10.46, 0.38, 5.56], [3.44, 2.85, 4.43], [0.61, 6.07, 6.06], [4.18, 9.85, 9.05]], "O": [[2.99, 6.71, 6.75], [1.86, 5.41, 10.24], [5.45, 7.09, 1.8], [9.16, 1.04, 9.8], [4.45, 4.48, 0.03], [6.2, 0.52, 10.2], [10.46, 7.87, 4.84], [8.1, 7.16, 4.31], [0.88, 4.8, 1.89], [1.87, 2.19, 6.11], [1.59, 4.48, 7.7], [7.22, 3.22, 7.39], [8.98, 6.1, 1.7], [3.77, 4.9, 2.79], [0.1, 8.29, 10.72], [6.51, 4.04, 2.36], [0.57, 0.39, 0.16], [2.87, 7.12, 1.64], [0.13, 7.14, 8.15], [4.49, 8.99, 6.38], [9.95, 4.33, 10.96], [7.06, 1.27, 2.67], [3.0, 1.02, 9.65], [10.22, 5.4, 4.0], [5.03, 0.77, 7.37], [4.76, 3.06, 8.95], [0.53, 7.22, 2.36], [2.32, 1.18, 2.77], [1.43, 9.85, 2.14], [2.2, 6.95, 4.38], [4.24, 10.56, 1.9], [0.27, 1.96, 3.91], [7.89, 10.48, 0.88], [0.08, 2.58, 1.52], [9.96, 9.32, 7.03], [6.5, 9.85, 2.9], [8.73, 5.66, 6.49], [7.83, 0.37, 7.46], [1.6, 4.39, 4.17], [2.99, 8.92, 0.1], [4.81, 7.4, 9.1], [9.99, 0.14, 2.85], [1.48, 10.29, 4.89], [9.09, 8.61, 2.31], [5.64, 9.26, 0.34], [0.5, 2.73, 9.63], [7.29, 4.41, 4.9], [0.26, 1.08, 7.83], [2.5, 2.92, 0.42], [8.96, 9.33, 9.52], [4.07, 0.46, 4.65], [7.8, 6.91, 9.32], [3.82, 8.76, 3.58], [5.04, 1.89, 1.03], [7.28, 8.07, 6.49], [6.86, 5.56, 0.42], [8.59, 2.18, 5.09], [10.58, 3.64, 5.83], [1.31, 9.88, 8.82], [5.93, 2.17, 5.13], [9.61, 3.45, 8.0], [8.94, 3.5, 2.74], [6.03, 5.89, 7.19], [8.5, 10.03, 4.79], [5.31, 6.59, 4.78], [4.21, 3.75, 6.46], [7.8, 3.18, 10.7], [6.44, 9.38, 8.6]], "Ta": [[5.46, 2.59, 7.2], [7.73, 10.79, 9.17], [0.56, 0.81, 2.04], [9.39, 2.86, 9.74], [6.04, 0.21, 1.28], [3.86, 7.56, 5.33], [4.26, 8.62, 1.53], [8.2, 4.45, 1.18], [6.49, 7.42, 8.21], [0.69, 2.94, 7.27], [10.73, 8.76, 8.82], [2.84, 10.49, 3.68], [5.21, 5.19, 1.54], [1.04, 4.07, 0.1], [10.9, 3.68, 3.31]], "Ti": [[2.09, 5.94, 2.89], [7.31, 2.67, 3.92], [8.92, 8.49, 5.67], [8.34, 10.19, 2.68], [1.32, 8.33, 1.07], [7.08, 6.14, 5.49], [9.79, 7.03, 3.23], [1.21, 0.69, 9.48], [8.62, 3.85, 6.31], [4.09, 2.5, 10.62]]}}, "density": {"method": "The volume that VASP's r²SCAN+rVV10 gave after the learned potential's quench.", "known_error": "It was 4% from the measured density (root mean square) in 45 oxide glasses and dense films.", "g_per_cm3": 6.6}, "thermal_conductivity": {"method": "Calculated by the harmonic theory of Allen and Feldman, in r²SCAN+rVV10 without spin, by our plane-wave PAW DFT code. That relaxed the cell's atoms again at its volume, to 0.003 eV/Å, and found its force constants by perturbation theory, at 500 eV and Γ. They were interpolated to 4×4×4 wavevectors, with the long-ranged forces of the Born charges. A mode's diffusivity sums its couplings to the others by the heat flux, and we gave that sum's delta function a Gaussian's standard deviation of 1.1 meV, which is four spacings of the lower half of the modes. The modes have Bose–Einstein statistics, and the structure is frozen at every temperature. Anharmonicity, the long free paths of sound waves, any electrons' heat and a film's interfaces are left out.", "known_error": "It usually reads low, and it failed its check on films. For about 55 bulk oxide glasses at room temperature, it gave a median 0.8 of the measured value, and 0.65 to 1.1 for eight in ten. About a quarter of those were measured as diffusivities, which we multiplied by our own heat capacities. For 19 oxide and nitride films the median was 0.8 too, but that range was 0.5 to 1.6, and it predicted the changes between one laboratory's films no better than assuming none. In–Zn and In–Ga–Zn oxides read 0.45 to 0.75, and no oxide of Hf or Zr could be checked. Other temperatures are nearly unchecked, and the cold values can be much lower still, as Si₃N₄'s was at 100 K.", "at_300_k_w_per_m_k": 0.73, "along_x_y_and_z_at_300_k_w_per_m_k": [0.752, 0.718, 0.719], "by_temperature_w_per_m_k": {"100 K": 0.348, "150 K": 0.491, "200 K": 0.597, "250 K": 0.674, "300 K": 0.73, "400 K": 0.801, "500 K": 0.842, "600 K": 0.866}}, "dielectric_response": {"method": "Perturbation theory in r²SCAN+rVV10 by our DFT code, on a shifted 2×2×2 mesh, with the ions' part from the harmonic modes at Γ. One soft mode can dominate that part in a cell.", "known_error": "These weren't themselves checked against measurements. In 356 oxide cells both constants were a median 2% above those of a method in VASP, whose static constant erred by about 25% against measured oxides. That one was 1.6 to 1.8 times too high for five of nine films with much La or Zr, and only 0.4 to 0.6 of the four highest measured constants, those of Nb₂O₅, SrTa₂O₆, LaLuO₃ and a bismuth borate.", "electronic_dielectric_constant": 4.59, "static_dielectric_constant": 22.4, "mean_born_charges_e": {"La": 4.49, "O": -2.48, "Ta": 5.7, "Ti": 5.17}}, "run_times": ["r²SCAN+rVV10 relaxation, perturbation theory with a field and Allen–Feldman sums in our DFT code (100 atoms): 617 s on 16 vCPUs (AMD EPYC)."]}